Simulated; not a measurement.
{"formula": "Cu2NiO4", "space_group": "C2/c", "property": "lattice thermal conductivity", "of": {"temperature_K": 600}, "method": {"name": "the phonons' Boltzmann equation with three-phonon, four-phonon and isotope scattering but none by spins, and wave-like tunnelling between branches, on forces from r²SCAN+U", "program": "The DFT code, phono3py 4.13 and FourPhonon 1.3, with our own scripts for the force constants", "known_error": "In our test of r²SCAN near 300 K on 7 crystals with such strongly damped phonons, it was typically a factor of 1.4 from the measured value, and mostly too low. None of those was a metal or a magnet, or held hydrogen."}, "notes": ["The crystal is taken as perfectly ordered, and any mixing of its elements on one kind of site, as in a solid solution, would usually lower the conductivity, and greatly if their masses differ widely.", "The conductivity is a mean over directions, for the perfect lattice as it is at 0 K, whether or not that survives to this temperature.", "The force constants were fitted to the forces in 50 randomly displaced supercells, with Born charges found by perturbation theory with PBEsol+U, on the crystal as relaxed in that, with a U of 6.2 eV on Ni.", "The strongest bonds set the cubic forces' share, which says little of a loosely held atom.", "The carriers' medians are weighted by the heat that each mode carries, and that of the free path needn't be the product of the other two. These medians follow whichever modes still carry the heat, so more scattering can raise them.", "Branches are counted from the lowest at each wavevector.", "The phonons' mesh has 630 wavevectors, and a listed mode's share of the heat is that of all its equivalent wavevectors together. The modes nearest Γ also stand for the longer waves that the mesh misses, so their shares, and those of the lowest frequencies, depend on the mesh. The four-phonon rates are sampled at random, so the lifetime and share of a mode that is scattered mostly that way can be far off.", "Tunnelling between branches is in the conductivity, and is left out of the shares of the heat and of the medians.", "An element's sites are numbered in the order in which the structure lists them.", "The heat capacity and the diffusivity too are the vibrations' alone.", "Wavevectors q are in the reciprocal axes of the conventional cell. After ≡ comes the shortest equivalent one.", "The remaining notes are on the crystal's structure and ground state.", "r²SCAN binds monovalent Cu in oxides too weakly against divalent Cu and the metal, by about 0.1 eV for each Cu atom in our test against measurement. So it makes Cu₂O unstable against CuO and Cu, though the real one is stable.", "In our tests on oxides of divalent Mn or Ni, the gap in r²SCAN with a U was mostly too narrow, by up to 1.8 eV.", "r²SCAN+U can choose the wrong magnetic order, or give one to a crystal that really has none."], "caution": "Some of these results are doubtful; see the notes after them.", "structure": {"cell": {"a": 7.344, "b": 9.602, "c": 5.285, "beta": 133.24}, "sites": [["Cu", "4a", 0, 0, 0], ["Cu", "4c", 0.25, 0.25, 0], ["Ni", "4e", 0, 0.4186, 0.25], ["O", "8f", 0.1776, 0.1617, 0.6366], ["O", "8f", 0.2001, 0.4166, 0.7782]], "relaxed_in": "r²SCAN+U (U = 2.4 eV on Ni)", "starting_structure": "a calculated one from the Materials Project"}, "values": {"conductivity_W_per_m_K": 4.0, "conductivity_by_axis_W_per_m_K": {"a": 3.5, "b": 4.4, "c": 3.6}, "principal_conductivities_W_per_m_K": [3.4, 4.3, 4.4], "isotopically_pure_conductivity_W_per_m_K": 4.0, "conductivity_in_100_nm_grains_W_per_m_K": 3.3, "conductivity_by_axis_within_one_100_nm_grain_W_per_m_K": {"a": 2.9, "b": 3.5, "c": 2.9}, "frequency_below_which_heat_is_carried_in_100_nm_grains_cm-1": {"50%": 83, "90%": 325}, "percent_of_heat_by_the_lowest_three_branches_in_100_nm_grains": 78, "lattice_thermal_diffusivity_mm2_per_s": 1.0, "isochoric_heat_capacity_MJ_per_m3_K": 3.94, "heat_carriers": {"median_free_path_nm": 18, "median_speed_km_per_s": 3.6, "median_lifetime_ps": 4.1, "percent_of_heat_capacity_that_carries_half_the_heat": 0.62}, "frequency_below_which_heat_is_carried_cm-1": {"50%": 72, "90%": 228}, "percent_of_heat_by_frequency_cm-1": {"0 to 50": 24, "50 to 100": 45, "100 to 150": 15, "150 to 200": 4, "200 to 250": 2, "250 to 300": 1, "300 to 350": 1, "350 to 400": 1, "400 to 450": 0, "450 to 500": 1, "over 500": 5}, "percent_of_heat_by_branch": {"1": 27, "2": 28, "3": 28, "4": 1, "5": 1, "6": 1, "7 to 42": 14}, "modes_that_carry_the_most_heat": [{"branch": 3, "at": "q = (0, 1/5, 0)", "equivalent_wavevectors": 2, "frequency_cm-1": 51, "speed_km_per_s": 7.2, "lifetime_ps": 18, "percent_of_heat": 4.4}, {"branch": 3, "at": "q = (1/7, 1/5, −1/9)", "equivalent_wavevectors": 4, "frequency_cm-1": 65, "speed_km_per_s": 6.3, "lifetime_ps": 9.8, "percent_of_heat": 3.3}, {"branch": 3, "at": "q = (1/7, 0, −1/9)", "equivalent_wavevectors": 2, "frequency_cm-1": 44, "speed_km_per_s": 5.9, "lifetime_ps": 14, "percent_of_heat": 2.4}, {"branch": 3, "at": "q = (1/7, 1/5, 0)", "equivalent_wavevectors": 4, "frequency_cm-1": 70, "speed_km_per_s": 5.9, "lifetime_ps": 7.1, "percent_of_heat": 2.3}, {"branch": 2, "at": "q = (1/7, 1/5, −1/9)", "equivalent_wavevectors": 4, "frequency_cm-1": 38, "speed_km_per_s": 3.9, "lifetime_ps": 16, "percent_of_heat": 2.0}, {"branch": 1, "at": "q = (0, 1/5, 1/9)", "equivalent_wavevectors": 4, "frequency_cm-1": 42, "speed_km_per_s": 4.2, "lifetime_ps": 13, "percent_of_heat": 2.0}, {"branch": 1, "at": "q = (0, 1/5, 0)", "equivalent_wavevectors": 2, "frequency_cm-1": 17, "speed_km_per_s": 2.4, "lifetime_ps": 70, "percent_of_heat": 1.9}, {"branch": 3, "at": "q = (0, 1/5, 1/9)", "equivalent_wavevectors": 4, "frequency_cm-1": 69, "speed_km_per_s": 5.7, "lifetime_ps": 6.1, "percent_of_heat": 1.8}], "heat_capacity_weighted_anharmonic_linewidth_percent_of_frequency": 4.7, "cubic_forces_at_classical_thermal_displacements_percent_of_harmonic": 22, "four_phonon_percent_of_heat_carrying_phonons_scattering": 17, "tunnelling_percent_of_conductivity": 16}, "ground_state": {"method": "r²SCAN+U", "program": "dft", "energy_above_hull_meV_per_atom": 75, "magnetic_order": "antiferromagnetic"}, "notes_on_the_results": {"notes": ["The direction of the lowest principal value lies 18° from a.", "The forces are those of the antiferromagnetic state that was calculated, at 0 K. Its spins then have less symmetry than the crystal, so the fit averages the force constants over their domains, and misses the harmonic forces by 2.2%. Heat that the spins carry is left out, and so is their scattering of phonons. That scattering would lower the lattice's part, above all where the spins are disordered. In our test at 300 K, MnF₂, MnO and MnTe, and NiO and Fe₂O₃ with a U, came out at 0.7 to 1.4 times their measured conductivities, but Cr₂O₃ at 3.4 times.", "The conductivity would be 19% higher without four-phonon scattering, and unchanged in the relaxation-time approximation.", "Our own correction for the longest sound waves, which phono3py's mesh samples poorly, gives 12% of the conductivity.", "The grains' walls are taken to scatter every phonon. The conductivity in grains includes 0.65 W/(m K) of tunnelling, which was calculated again with the walls' scattering added to the modes' widths. The values by axis within one grain include tunnelling.", "Tunnelling isn't calculated again for the mean values without four-phonon scattering and with one isotope of each element, but is held at 0.64 W/(m K).", "By the fitted force constants, the lowest optical mode at Γ is 142 cm⁻¹, moving the atoms mostly along a, with 65% of its kinetic energy on Ni and 29% on Cu (15% on Cu1 and 14% on Cu2); and the lowest mode of the waves that double the cell, at the zone-boundary point q = (1, 0, 0) ≡ (0, 1, 0), is 60 cm⁻¹, with 36% of its kinetic energy on Ni, 34% on Cu (34% on Cu1) and 30% on O (16% on O2 and 14% on O1). A mode can be low because its atoms are heavy, so these shares needn't show which atom is held most loosely.", "At 600 K its phonons are strongly damped. Heat then also shifts their frequencies, which is left out, and can change the value by a third or more.", "A separate calculation of its harmonic spectrum, by frozen waves, found no imaginary mode at its own wavevectors."]}, "run_times": {"this_property": ["Drawing of randomly displaced supercells: 3 s on 4 vCPUs (Intel Xeon).", "r²SCAN+U single point, 54 runs (spin-polarised): from 45 s (84 atoms, 2×2×2 k-mesh) to 5.9 min (140 atoms, 2×2×2 k-mesh) on 16 vCPUs (AMD EPYC), summing to 2.2 h.", "PBEsol+U single point (28 atoms, 48 k-points, spin-polarised): 22 s on 16 vCPUs (AMD EPYC).", "PBEsol+U search for the lowest filling of the orbitals (28 atoms, 12 k-points, spin-polarised, light settings): 2.2 min on 4 vCPUs (AMD EPYC).", "PBEsol+U single point, 3 runs (28 atoms, spin-polarised): from 19 s (48 k-points) to 46 s (192 k-points) on 16 vCPUs (AMD EPYC), summing to 1.8 min.", "PBEsol+U relaxation (28 atoms, 80 k-points, spin-polarised, 5 steps): 35 s on 16 vCPUs (AMD EPYC).", "PBEsol+U single point with band energies, 2 runs (28 atoms, 168 k-points, spin-polarised): 32 s (bands at 37 k-points) and 90 s (bands at 275 k-points) on 16 vCPUs (AMD EPYC).", "PBEsol+U DFPT permittivity and Born charges with their ground state (28 atoms, 168 k-points, further k-points of its own for the field's response, spin-polarised): 11 min on 16 vCPUs (AMD EPYC).", "phono3py and FourPhonon, phonon Boltzmann transport with three-phonon scattering and randomly sampled four-phonon processes, after a fit of force constants to given forces (14 atoms, 630 three-phonon q-points): 7.4 min on 16 vCPUs (AMD EPYC).", "Together these used 42 vCPU-hours."]}}